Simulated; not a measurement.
{"formula": "Ca2IrCu3Ga4", "space_group": "P-4m2", "property": "Bader charges", "method": {"name": "r²SCAN, with Bader's analysis of the density", "program": "our DFT code", "known_error": "In our tests on over 100 crystals, our DFT code's and VASP's mean charges of an element differed by 0.01 e in the median, and by about 0.3 e at most, in perchlorates, where our DFT code's match a calculation with all the electrons."}, "notes": ["Sites are numbered by element in the order of the structure's list, and are given only where an element's atoms differ by 0.05 e or more.", "A Bader charge is not an oxidation state: in a salt it's usually smaller, and in an alloy it also counts how the atoms share the space.", "Our own script averages the atoms' charges, and gives any maximum of the density on a bond between two like atoms of a non-metal or metalloid to those atoms.", "Electrons between the atoms, as in an electride, count as an atom's unless the density has a maximum there.", "The values leave out spin–orbit coupling."], "structure": {"cell": {"a": 4.032, "c": 10.672}, "sites": [["Ca", "2g", 0, 0.5, 0.255], ["Ir", "1a", 0, 0, 0], ["Cu", "1b", 0.5, 0.5, 0], ["Cu", "2g", 0, 0.5, 0.6364], ["Ga", "1c", 0.5, 0.5, 0.5], ["Ga", "1d", 0, 0, 0.5], ["Ga", "2g", 0, 0.5, 0.8658]], "relaxed_in": "r²SCAN", "starting_structure": "a calculated one from the Alexandria database"}, "values": {"mean_charges_e": {"Ca": 1.4, "Ir": -1.16, "Cu": -0.47, "Ga": -0.06}, "charges_of_unlike_sites_e": {"Cu1": -0.11, "Cu2": -0.66, "Ga1": -0.1, "Ga2": -0.12, "Ga3": 0.0}, "mean_basin_volumes_Å3": {"Ca": 13.5, "Ir": 24.4, "Cu": 17.1, "Ga": 17.7}}, "ground_state": {"method": "r²SCAN", "program": "our DFT code", "energy_above_hull_meV_per_atom": 33, "magnetic_order": "none"}, "run_times": {"this_property": ["Our DFT code, r²SCAN single point with Bader charges (10 atoms, 486 k-points): 46 s on 4 vCPUs (Intel Xeon)."]}}